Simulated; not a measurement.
{"formula": "TbPdAl", "space_group": "P-62m", "property": "Bader charges", "method": {"name": "r²SCAN, with Bader's analysis of the density", "program": "our DFT code", "known_error": "In our tests on ten compounds of lanthanides with 4f in the core, our DFT code's charge on the lanthanide was 0.03 to 0.08 e higher than VASP's, and no other element's differed by more."}, "notes": ["Sites are numbered by element in the order of the structure's list, and are given only where an element's atoms differ by 0.05 e or more.", "A Bader charge is not an oxidation state: in a salt it's usually smaller, and in an alloy it also counts how the atoms share the space.", "Our own script averages the atoms' charges, and gives any maximum of the density on a bond between two like atoms of a non-metal or metalloid to those atoms.", "Electrons between the atoms, as in an electride, count as an atom's unless the density has a maximum there.", "The remaining notes are on the crystal's structure and ground state.", "A real form can lie above another if it is made at high pressure or temperature. DFT can also misrank two forms, as r²SCAN puts rutile above anatase, and hcp Co above bcc.", "Tb is calculated as trivalent, with its 4f electrons held in the core, so their moment and levels are left out. Its PAW file is pslibrary's, regenerated with an added f projector that was set by agreement with VASP."], "caution": "The crystal's structure or ground state is in some doubt; see the notes after the results.", "structure": {"cell": {"a": 7.062, "c": 4.131}, "sites": [["Tb", "3f", 0.4172, 0, 0], ["Pd", "1a", 0, 0, 0], ["Pd", "2d", "1/3", "2/3", 0.5], ["Al", "3g", 0.7671, 0, 0.5]], "relaxed_in": "r²SCAN", "starting_structure": "a calculated one from the Materials Project"}, "values": {"mean_charges_e": {"Tb": 1.5, "Pd": -2.27, "Al": 0.76}, "charges_of_unlike_sites_e": {"Pd1": -2.97, "Pd2": -1.92}, "mean_basin_volumes_Å3": {"Tb": 17.3, "Pd": 28.2, "Al": 14.0}}, "ground_state": {"method": "r²SCAN", "program": "our DFT code", "energy_above_hull_meV_per_atom": 11, "magnetic_order_without_4f_moments": "none"}, "notes_on_the_results": {"notes": ["The remaining notes are on the crystal's structure and ground state.", "The crystal lies 11 meV per atom above another structure of this formula, one from the Materials Project in space group Pnma."]}, "run_times": {"this_property": ["Our DFT code, r²SCAN single point with Bader charges (9 atoms, 588 k-points): 40 s on 4 vCPUs (AMD EPYC)."]}}